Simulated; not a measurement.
{"formula": "TmCo3B2", "space_group": "P6/mmm", "property": "surface energy and work function", "of": {"face": "(1 0 -1 0)", "terminations": ["B, with 2 Co at 0.72 Å beneath it as cut", "TmCo, with B at 1.44 Å beneath it as cut"]}, "method": {"name": "r²SCAN on a slab", "program": "our DFT code", "known_error": "In our r²SCAN tests on four faces of Fe and Ni, work functions were 0.25 to 1.0 eV too low, and Fe's mean surface energy matched measurement; other magnets' are untested."}, "notes": ["The slab was started in the crystal's magnetic order, and no other was tried at the face.", "The surface stress is rough: in our test on one face of a metal, it went from 0.8 to 1.9 N/m with the mesh and the thickness.", "The moments are sizes, for each element's outermost atoms, however deep those lie. Each is within a sphere whose radius is about 0.4 of its atom's shortest bond, so a change in that bond at the face changes the value by that alone.", "The cut breaks 27.4 Tm–Co (2.89 Å), 20.6 Tm–B (2.88 Å), 13.7 Co–B (2.05 Å) and 13.7 Co–Co (2.49 Å) bonds per nm², for the two new faces together.", "The slab's two sides differ, so its energy and stress are their means, and any pair of numbers is in the order of the terminations.", "The slab is bare and stoichiometric. A learned potential (PET-OMat) chose its cut and starting positions, from which r²SCAN relaxed it, with its middle held. A reconstruction may have been missed, and no other thickness was tried.", "The remaining notes are on the crystal's structure and ground state.", "Tm is calculated as trivalent, with its 4f electrons held in the core, so their moment and levels are left out. Its PAW file is pslibrary's, regenerated with an added f projector that was set by agreement with VASP.", "r²SCAN puts the magnetic metals Cr, Fe and Co too low in energy beside many of their compounds, so one that has been made can seem unstable, most of all where that element is among its competing phases.", "r²SCAN can give a metal moments that are too large, or that the real one lacks, and can choose the wrong order."], "values": {"mean_surface_energy_J_per_m2": 2.65, "work_function_eV": [5.36, 4.13], "mean_tensile_surface_stress_averaged_over_directions_N_per_m": 0.4, "outer_atoms_move_out_from_slab_middle_A": [{"B": -0.49}, {"Co": 0.05, "Tm": -0.17}], "moment_within_spheres_of_topmost_atoms_μB": [{"Co": 0.16}, {"Co": 1.06}], "their_moment_within_spheres_in_the_crystal_μB": [{"Co": 0.52}, {"Co": 0.46}]}, "structure": {"cell": {"a": 4.984, "c": 2.927}, "sites": [["Tm", "1a", 0, 0, 0], ["Co", "3g", 0.5, 0, 0.5], ["B", "2c", "1/3", "2/3", 0]], "relaxed_in": "r²SCAN", "starting_structure": "a measured one from the Crystallography Open Database", "slab": {"atoms": 36, "thickness_A": 13.0, "surface_cell": {"a": 4.98, "b": 5.85, "gamma": 90.0}}}, "ground_state": {"method": "r²SCAN", "program": "our DFT code", "energy_above_hull_meV_per_atom": 8, "magnetic_order_without_4f_moments": "ferrimagnetic", "kind_of_order_is_decided_in_this_method": false}, "notes_on_the_results": {"notes": ["Relaxing forms new B–B bonds of 1.83 Å, and doubles the face's cell."]}, "run_times": {"this_property": ["The learned potential PET-OMat, first guess at the structure, which DFT may not use (6 atoms): 8 s on 4 vCPUs (Intel Xeon).", "The learned potential PET-OMat, screening and relaxations of candidate slabs, 3 runs (at most 96 atoms): from 50 s (1 face) to 3.9 min (11 faces) on 16 vCPUs (AMD EPYC), summing to 5.7 min.", "Our DFT code, r²SCAN relaxation in a fixed cell, 5 runs (spin-polarised, cell with vacuum): from 73 s (24 atoms, 64 k-points, 5 steps) to 6.0 min (60 atoms, 35 k-points, 8 steps) on 16 vCPUs (AMD EPYC), summing to 18 min.", "Our DFT code, r²SCAN single point, 10 runs (spin-polarised): from 14 s (6 atoms, 2,783 k-points) to 6.2 min (60 atoms, 60 k-points, cell with vacuum) on 16 vCPUs (AMD EPYC), summing to 22 min.", "Together these used 12 vCPU-hours.", "These runs were for 5 cuts of its faces together."]}}